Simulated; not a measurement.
{"formula": "Rb4Ce3PuSe8", "space_group": "R-3m", "property": "band gap", "method": {"name": "HSE06, without phonons or spin–orbit coupling", "program": "dft", "known_error": "We have no test on such magnets, and in our tests on four magnetic dioxides of actinides HSE06 missed the measured gap by 0.3 eV on average."}, "notes": ["Whether the gap is direct is left open, since the calculated cell is nearly 4 copies of a smaller one, whose bands it folds together.", "Spin–orbit coupling, which is left out, splits a partly filled f shell, and may change this gap markedly.", "The remaining notes are on the crystal's structure and ground state.", "r²SCAN leaves the 4f electron of trivalent Ce at the Fermi level, which can make an insulator a metal. A partly filled 4f shell has several states in r²SCAN, and a calculation can end in one that is up to 0.1 eV per atom above the lowest.", "A partly filled 5f shell has several states in r²SCAN, and a calculation can end in one that is up to 0.1 eV per atom above the lowest, with another gap and another ranking of the magnetic orders.", "r²SCAN puts the filled 5f levels of plutonium too high and the empty ones too low, so the real gap may be much wider than r²SCAN's.", "r²SCAN+rVV10 can choose the wrong magnetic order, or give one to a crystal that really has none."], "caution": "The crystal's structure or ground state is in some doubt; see the notes after the results.", "values": {"band_gap_eV": 2.48, "gap_type": null, "least_direct_gap_eV": null, "band_gap_with_spin_orbit_eV": null}, "structure": {"cell": {"a": 8.757, "c": 23.589}, "sites": [["Rb", "3a", 0, 0, 0], ["Rb", "9e", 0.5, 0, 0], ["Ce", "9d", 0.5, 0, 0.5], ["Pu", "3b", 0, 0, 0.5], ["Se", "6c", 0, 0, 0.2346], ["Se", "18h", 0.1651, 0.8349, 0.567]], "relaxed_in": "r²SCAN+rVV10", "starting_structure": "a calculated one from the Alexandria database"}, "ground_state": {"method": "r²SCAN+rVV10", "program": "dft", "energy_above_hull_meV_per_atom": 0, "band_gap_eV": 0.41, "band_gap_with_spin_orbit_eV": 0.5, "magnetic_order": "ferrimagnetic"}, "notes_on_the_results": {"notes": ["HSE06 with spin–orbit coupling isn't set up here for magnets. The change that the coupling makes in r²SCAN+rVV10 would leave a gap of 2.57 eV, but what it does to this partly filled shell there needn't hold in HSE06.", "The remaining notes are on the crystal's structure and ground state.", "The ground state's moments on plutonium are the spins alone, without the orbital moments that spin–orbit coupling brings. The real moments on plutonium, and their order, may be quite different, or they may vanish."]}, "run_times": {"this_property": ["HSE06 single point with band energies, with its SCF unconverged (16 atoms, 16 k-points, bands at 5 k-points, spin-polarised): 3.5 min on 16 vCPUs (Intel Xeon).", "HSE06 single point with band energies (16 atoms, 16 k-points, bands at 5 k-points, spin-polarised): 22 min on 16 vCPUs (Intel Xeon).", "HSE06 single point with band energies (16 atoms, 16 k-points, bands at 5 k-points, spin-polarised): 11 min on 32 vCPUs (Intel Xeon).", "PBEsol+U single point, 2 runs (16 atoms, 9 k-points, spin-polarised): 59 s to 7.8 min each on 4 vCPUs (Intel Xeon).", "PBEsol+U search for the lowest filling of the orbitals (16 atoms, 9 k-points, spin-polarised, light settings): 15 min on 4 vCPUs (Intel Xeon).", "Together these used 14 vCPU-hours."]}}